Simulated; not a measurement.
{"formula": "V3Fe2Al2", "space_group": "R-3m", "property": "electric field gradients and quadrupole couplings", "method": {"name": "r²SCAN", "program": "dft", "known_error": "In our tests on 74 crystals, none a known magnet or with a U, 83 quadrupole couplings lay typically 10% from the measured ones, but small ones can be far off, and in four salts with nearly degenerate d orbitals Fe's Mössbauer splittings were mostly 1.6 to 3 times too large."}, "notes": ["The gradients are for atoms at rest. Vzz is the tensor's principal value of largest size. A coupling is the size of eQVzz/h, for the isotope's tabulated quadrupole moment Q (Stone, IAEA, INDC(NDS)-0833, 2021). A site's number counts its element's sites in the structure's order.", "The gradients are those of the magnetic state, whose order, uneven filling of the orbitals or slight distortion can give a site a gradient or an asymmetry that the structure's symmetry forbids. Where it makes a site's atoms differ, the largest is given. An NQR line leaves out the hyperfine field of that order, which would split it.", "The remaining notes are on the crystal's structure and ground state.", "r²SCAN puts the magnetic metals Cr, Fe and Co too low in energy beside many of their compounds, so one that has been made can seem unstable, most of all where that element is among its competing phases.", "r²SCAN can give a metal moments that are too large, or that the real one lacks, and can choose the wrong order."], "caution": "Some of these results are doubtful; see the notes after them.", "structure": {"cell": {"a": 4.182, "c": 17.776}, "sites": [["V", "3a", 0, 0, 0], ["V", "6c", 0, 0, 0.1504], ["Fe", "6c", 0, 0, 0.284], ["Al", "6c", 0, 0, 0.4236]], "relaxed_in": "r²SCAN", "starting_structure": "a calculated one from the Alexandria database"}, "values": {"sites": {"V1": {"Vzz_1e21_V_per_m2": 0.49, "asymmetry": 0.0, "isotope": "51V", "quadrupole_coupling_size_MHz": 0.619, "highest_NQR_line_MHz": 0.133}, "V2": {"Vzz_1e21_V_per_m2": -0.34, "asymmetry": 0.0, "isotope": "51V", "quadrupole_coupling_size_MHz": 0.431, "highest_NQR_line_MHz": 0.092}, "Fe": {"Vzz_1e21_V_per_m2": 1.96, "asymmetry": 0.0}, "Al": {"Vzz_1e21_V_per_m2": 0.95, "asymmetry": 0.0, "Vzz_axis": "along c (along its bonds to Al and Fe)", "isotope": "27Al", "quadrupole_coupling_size_MHz": 3.37, "highest_NQR_line_MHz": 1.01}}}, "ground_state": {"method": "r²SCAN", "program": "dft", "energy_above_hull_meV_per_atom": 32, "magnetic_order": "antiferromagnetic"}, "notes_on_the_results": {"notes": ["By Löwdin's projections, Al's p orbital along the axis of Vzz holds 0.85 electrons, and the two across it 0.94 each on average. These counts move charge from anions to cations, so they compare only between sites with like neighbours, and to about 0.03 electron. In our tests an imbalance of under 0.2 electron followed the gradient poorly.", "At V1, V2 and Fe, a coarser mesh of k-points may change the gradient by up to a quarter, or by 0.04 × 10²¹ V/m² where it is small."]}, "run_times": {"this_property": ["r²SCAN single point with electric field gradients, 2 runs (14 atoms, spin-polarised): 19 s (675 k-points) and 42 s (1,250 k-points) on 16 vCPUs (AMD EPYC).", "r²SCAN single point (14 atoms, 675 k-points, spin-polarised): 26 s on 16 vCPUs (AMD EPYC).", "Together these used 23 vCPU-minutes."]}}